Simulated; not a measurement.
{"formula": "SiP2O7", "space_group": "P2_1/c", "property": "band gap", "method": {"name": "HSE06, without phonons or spin–orbit coupling, but for the values that name the coupling", "program": "dft"}, "caution": "The crystal's structure or ground state is in some doubt; see the notes after the results.", "values": {"band_gap_eV": 7.5, "gap_type": "direct", "valence_top_at": "Γ", "conduction_bottom_at": "Γ", "least_direct_gap_eV": 7.5, "band_gap_with_spin_orbit_eV": 7.5}, "structure": {"cell": {"a": 4.307, "b": 7.156, "c": 6.294, "beta": 103.78}, "sites": [["Si", "2a", 0, 0, 0], ["P", "4e", 0.3871, 0.1117, 0.6833], ["O", "2d", 0.5, 0, 0.5], ["O", "4e", 0.1495, 0.5107, 0.2626], ["O", "4e", 0.2359, 0.207, 0.0913], ["O", "4e", 0.3102, 0.6433, 0.639]], "relaxed_in": "r²SCAN", "starting_structure": "a calculated one from the Materials Project"}, "ground_state": {"method": "r²SCAN", "program": "dft", "energy_above_hull_meV_per_atom": 63, "band_gap_eV": 6.3, "magnetic_order": "none"}, "notes_on_the_results": {"notes": ["Spin–orbit coupling doesn't change the gap in r²SCAN on this structure, and so is taken not to change HSE06's.", "The remaining notes are on the crystal's structure and ground state.", "The crystal lies 63 meV per atom above another structure of this formula, a measured one (COD 8103663) in space group P2_1/c too but with its atoms arranged differently."], "on_the_method": {"known_error": "In our tests on 19 crystals other than halides to which it gave over 6 eV, HSE06 missed the measured gap, mostly an edge of absorption, by 0.65 eV on average, and was usually too narrow."}}, "run_times": {"this_property": ["HSE06 single point with band energies (20 atoms, 36 k-points, bands at 5 k-points): 17 s on 16 vCPUs (AMD EPYC).", "r²SCAN+SOC single point with band energies (20 atoms, 48 k-points, with a search for the band edges over many further k-points): 13 s on 16 vCPUs (AMD EPYC).", "Together these used 8.0 vCPU-minutes.", "Of these, the runs added for a study of the band edges with spin–orbit coupling (methods run: r²SCAN+SOC) used 3.5 vCPU-minutes.", "A calculation may also rest on runs that weren't added for it."]}}